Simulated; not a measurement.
{"formula": "RbAu(SO4)2", "space_group": "P-1", "property": "effective masses", "method": {"name": "r²SCAN without spin–orbit coupling or phonons, as the bare bands' conductivity masses, averaged over each edge's carriers at 300 K", "program": "The DFT code and BoltzTraP2 26.3.1"}, "notes": ["A carrier's mass is the harmonic mean over directions.", "The distance to the next band is the least at one k-point, among the states within 0.1 eV of the edge.", "A density-of-states mass gives the effective density of states at 300 K, and can lie under the conductivity mass where a band isn't parabolic.", "Spin–orbit coupling on its heavy atoms can change the masses markedly.", "Values are capped at 50 mₑ. A heavier mass is only rough, and the interpolation's noise can make it far too light.", "Coordinates of k are in the reciprocal axes of the conventional cell.", "The remaining notes are on the crystal's structure and ground state.", "In our tests on compounds of Rh, Ir, Pd, Pt or Au with oxygen or a halogen, the gap in r²SCAN was typically 30 to 50% narrower than HSE06's, which may itself be too wide."], "caution": "Some of these results are doubtful; see the notes after them.", "structure": {"cell": {"a": 4.221, "b": 5.041, "c": 8.89, "alpha": 78.09, "beta": 89.04, "gamma": 74.19}, "sites": [["Rb", "1a", 0, 0, 0], ["Au", "1g", 0, 0.5, 0.5], ["S", "2i", 0.456, 0.614, 0.7363], ["O", "2i", 0.2162, 0.7369, 0.5951], ["O", "2i", 0.2474, 0.6015, 0.313], ["O", "2i", 0.3226, 0.4498, 0.8604], ["O", "2i", 0.4558, 0.1469, 0.2309]], "relaxed_in": "r²SCAN", "starting_structure": "a measured one from the Crystallography Open Database"}, "values": {"electron_mass_mₑ": 20, "electron_masses_by_direction_mₑ": {"at 16° from a": 9.7, "at 16° from c": 25, "at 6° from the normal to the ac plane": "over 50"}, "electron_density_of_states_mass_mₑ": 18, "effective_density_of_conduction_states_at_300_K_per_cm3": 1.9e+21, "conduction_bottom_at": "near k = (0.18, 0.16, 0.38)", "distance_to_the_next_conduction_band_eV": 3.2, "hole_mass_mₑ": 3.5, "hole_masses_by_direction_mₑ": {"at 8° from a": 1.6, "at 18° from c": 6.1, "at 18° from the normal to the ac plane": 14}, "hole_density_of_states_mass_mₑ": 4.1, "effective_density_of_valence_states_at_300_K_per_cm3": 2.1e+20, "valence_top_at": "zone-boundary point k = (0.5, 0.5, 0)", "distance_to_the_next_valence_band_eV": 0.21}, "ground_state": {"method": "r²SCAN", "program": "dft", "energy_above_hull_meV_per_atom": 0, "magnetic_order": "none"}, "notes_on_the_results": {"notes": ["Electrons, whose edge lies at a point near k = (0.18, 0.16, 0.38): 9.66 mₑ at 16° from a, 24.6 at 16° from c and 140 at 6° from the normal to the ac plane, with a harmonic mean of 19.8. Their density-of-states mass, with all bands and valleys, is 17.8 mₑ. At the edge's own wavevector, the next band lies 3.83 eV higher. Among the states within 0.1 eV of the edge, that vertical distance falls to about 3.20 eV."], "on_the_method": {"known_error": "We have no test on bands as narrow as its electrons' and holes', whose masses depend strongly on the functional, and whose real carriers often hop as small polarons."}}, "run_times": {"this_property": ["r²SCAN single point with band energies, 4 runs (12 atoms, 60 k-points): from 8 s (bands at 162 k-points) to 20 s (bands at 320 k-points) on 16 vCPUs (AMD EPYC), summing to 53 s.", "r²SCAN single point with band energies (12 atoms, 60 k-points, bands at 1 k-point): 9 s on 4 vCPUs (AMD EPYC).", "BoltzTraP2, band interpolation and Boltzmann transport (12 atoms, 3 bands, 420 irreducible k-points): 4 s on 4 vCPUs (AMD EPYC).", "Together these used 15 vCPU-minutes."]}}